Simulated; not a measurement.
{"formula": "Lu2GeO5", "space_group": "Pnma", "property": "electric field gradients and quadrupole couplings", "method": {"name": "r²SCAN", "program": "dft", "known_error": "In our tests on 74 crystals, 83 quadrupole couplings of various elements lay typically 10% from the measured ones, and within 25% four times in five, though small ones can be far off."}, "notes": ["The gradients are for atoms at rest. Vzz is the tensor's principal value of largest size. A coupling is the size of eQVzz/h, for the isotope's tabulated quadrupole moment Q (Stone, IAEA, INDC(NDS)-0833, 2021). A site's number counts its element's sites in the structure's order.", "Spin–orbit coupling is left out, which can move the gradients at and beside Lu. In our tests it moved some heavy elements' by next to nothing, and Bi's in Bi₂Se₃ by over half.", "The remaining notes are on the crystal's structure and ground state.", "The gap in r²SCAN is typically 20 to 30% too narrow, by our tests."], "caution": "Some of these results are doubtful; see the notes after them.", "structure": {"cell": {"a": 10.075, "b": 3.62, "c": 10.929}, "sites": [["Lu", "4c", 0.1124, 0.25, 0.2208], ["Lu", "4c", 0.136, 0.25, 0.5545], ["Ge", "4c", 0.173, 0.25, 0.8793], ["O", "4c", 0.004, 0.25, 0.8471], ["O", "4c", 0.2242, 0.25, 0.038], ["O", "4c", 0.2544, 0.25, 0.7298], ["O", "4c", 0.2691, 0.25, 0.3815], ["O", "4c", 0.493, 0.25, 0.1061]], "relaxed_in": "r²SCAN", "starting_structure": "a calculated one from the Materials Project"}, "values": {"sites": {"Lu1": {"Vzz_1e21_V_per_m2": 10.1, "asymmetry": 0.48, "isotope": "175Lu", "quadrupole_coupling_size_MHz": 854, "highest_NQR_line_MHz": 179}, "Lu2": {"Vzz_1e21_V_per_m2": 11.5, "asymmetry": 0.33, "isotope": "175Lu", "quadrupole_coupling_size_MHz": 972, "highest_NQR_line_MHz": 206}, "Ge": {"Vzz_1e21_V_per_m2": 6.94, "asymmetry": 0.8, "isotope": "73Ge", "quadrupole_coupling_size_MHz": 32.9, "highest_NQR_line_MHz": 5.19}, "O1": {"Vzz_1e21_V_per_m2": 8.4, "asymmetry": 0.32, "Vzz_axis": "towards a neighbouring Ge", "isotope": "17O", "quadrupole_coupling_size_MHz": 5.2, "highest_NQR_line_MHz": 1.53}, "O2": {"Vzz_1e21_V_per_m2": 7.6, "asymmetry": 0.64, "Vzz_axis": "towards a neighbouring Ge", "isotope": "17O", "quadrupole_coupling_size_MHz": 4.71, "highest_NQR_line_MHz": 1.32}, "O3": {"Vzz_1e21_V_per_m2": 6.12, "asymmetry": 0.68, "Vzz_axis": "towards a neighbouring Ge", "isotope": "17O", "quadrupole_coupling_size_MHz": 3.79, "highest_NQR_line_MHz": 1.06}, "O4": {"Vzz_1e21_V_per_m2": 8.06, "asymmetry": 0.92, "Vzz_axis": "along b", "isotope": "17O", "quadrupole_coupling_size_MHz": 4.99, "highest_NQR_line_MHz": 1.34}, "O5": {"Vzz_1e21_V_per_m2": 1.58, "asymmetry": 0.67, "Vzz_axis": "along b", "isotope": "17O", "quadrupole_coupling_size_MHz": 0.975, "highest_NQR_line_MHz": 0.272}}}, "ground_state": {"method": "r²SCAN", "program": "dft", "energy_above_hull_meV_per_atom": 18, "magnetic_order": "none"}, "notes_on_the_results": {"notes": ["By Löwdin's projections, O1's p orbital along the axis of Vzz holds 1.54 electrons, and the two across it 1.76 each on average; O2's p orbital along the axis of Vzz holds 1.55 electrons, and the two across it 1.74 each on average; O4's p orbital along the axis of Vzz holds 1.55 electrons, and the two across it 1.75 each on average. These counts move charge from anions to cations, so they compare only between sites with like neighbours, and to about 0.03 electron. In our tests such counts followed large changes of a gradient, but not always those of about 10%.", "Where the asymmetry is near 1, Vzz's sign and axis say little.", "The remaining notes are on the crystal's structure and ground state.", "Another structure of this formula, one from the Materials Project in space group P2_1/c, lies 5 meV per atom below the crystal."]}, "run_times": {"this_property": ["r²SCAN single point with electric field gradients (32 atoms, 96 k-points): 19 s on 16 vCPUs (AMD EPYC).", "r²SCAN single point (32 atoms, 96 k-points): 27 s on 16 vCPUs (AMD EPYC).", "Together these used 12 vCPU-minutes."]}}